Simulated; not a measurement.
{"formula": "La2ZrSe5", "space_group": "Pnma", "property": "band gap", "method": {"name": "HSE06, without phonons or spin–orbit coupling, but for the values that name the coupling", "program": "dft", "known_error": "In our tests on 150 semiconductors to which it gave 1 to 4 eV, HSE06 missed the measured gap by 0.3 eV on average, and was up to about 1 eV too narrow in ionic ones."}, "notes": ["In our tests on 16 gaps under 4 eV, HSE06 with the coupling was 0.2 eV narrower than measured on average, and it can be 1 eV narrower in an ionic crystal."], "values": {"band_gap_eV": 1.42, "gap_type": "direct", "valence_top_at": "Γ", "conduction_bottom_at": "Γ", "least_direct_gap_eV": 1.42, "band_gap_with_spin_orbit_eV": 1.34}, "structure": {"cell": {"a": 11.999, "b": 8.558, "c": 7.734}, "sites": [["La", "8d", 0.1724, 0.0001, 0.0568], ["Zr", "4c", 0.0099, 0.25, 0.5756], ["Se", "4c", 0.0048, 0.25, 0.9445], ["Se", "4c", 0.1913, 0.25, 0.3572], ["Se", "4c", 0.2908, 0.25, 0.8388], ["Se", "8d", 0.0747, 0.5366, 0.6771]], "relaxed_in": "r²SCAN+rVV10", "starting_structure": "a calculated one from the Materials Project"}, "ground_state": {"method": "r²SCAN+rVV10", "program": "dft", "energy_above_hull_meV_per_atom": 0, "band_gap_eV": 1.07, "magnetic_order": "none"}, "notes_on_the_results": {"notes": ["The gap with spin–orbit coupling is HSE06's, less the 0.08 eV that the coupling takes from the gap in r²SCAN on this structure."]}, "run_times": {"this_property": ["HSE06 single point with band energies (32 atoms, 12 k-points, bands at 4 k-points): 59 s on 32 vCPUs (AMD EPYC).", "r²SCAN single point (32 atoms, 18 k-points): 44 s on 4 vCPUs (AMD EPYC).", "r²SCAN single point (32 atoms, 72 k-points): 23 s on 16 vCPUs (AMD EPYC).", "r²SCAN single point with band energies, 2 runs (32 atoms, 18 k-points): 13 s (bands at 4 k-points) and 42 s (bands at 47 k-points) on 16 vCPUs (AMD EPYC).", "r²SCAN+SOC single point with band energies (32 atoms, 18 k-points, with a search for the band edges over many further k-points): 72 s on 16 vCPUs (AMD EPYC).", "Together these used 74 vCPU-minutes.", "Of these, the runs added for a study of the band edges with spin–orbit coupling (methods run: r²SCAN, r²SCAN+SOC) used 43 vCPU-minutes.", "A calculation may also rest on runs that weren't added for it."]}}